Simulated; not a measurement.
{"formula": "ZrO2", "space_group": "P2_1/c", "property": "the elastic constants, and the bulk, shear and Young's moduli", "method": {"name": "small strains, starting from the crystal as relaxed in optB86b-vdW", "program": "VASP 6.6.1", "run_in": "optB86b-vdW", "as_run": ["VASP strained the relaxed crystal, in optB86b-vdW."], "by_quantity": ["bulk modulus: optB86b-vdW, Hill's mean"], "in_general": "The cell is strained slightly along each independent direction, its atoms are relaxed, and the elastic constants are read from the stresses, in the ground state's own method and magnetic order. The moduli are Hill's means for a dense polycrystal at 0 K. They say how a perfect crystal gives at first, and nothing of when it yields or breaks. Our DFT code, VASP or ABINIT gives the forces and stresses, and our own scripts fit the constants to them. Outside our DFT code they also relax the atoms, and they correct VASP's stress for its cutoff."}, "notes": ["VASP strained the relaxed crystal, in optB86b-vdW."], "values": {"bulk_modulus_in_GPa": 163, "shear_modulus_in_GPa": 89, "Young's_modulus_in_GPa": 226}, "structure": {"cell": {"a": 5.138, "b": 5.248, "c": 5.302, "beta": 99.2}, "sites": [["Zr", "4e", 0.223, 0.0421, 0.2904], ["O", "4e", 0.0527, 0.7414, 0.5192], ["O", "4e", 0.4256, 0.1561, 0.6651]], "relaxed_in": "optB86b-vdW", "starting_structure": "a measured one from the Crystallography Open Database"}, "notes_on_the_results": {"notes": ["Elastic constants in GPa (atoms relaxed under strains of about 1%, x along a and y in the plane of a and b): C₁₁ = 288, C₁₂ = 161, C₁₃ = 72.0, C₂₂ = 397, C₂₃ = 137, C₃₃ = 213, C₄₄ = 86.5, C₅₅ = 84.1, C₆₆ = 129, C₁₅ = 51.6, C₂₅ = −0.9, C₃₅ = 21.9, C₄₆ = −9.3.", "A polycrystal, by Hill's mean: bulk modulus 163 GPa, shear modulus 89.0 GPa, Young's modulus 226 GPa, Poisson's ratio 0.27."]}, "run_times": {"this_calculation": ["The learned potential PET-OMat, finite-difference Hessian to precondition DFT's relaxation, 9 runs (12 atoms): 11 to 15 s each on 4 vCPUs (AMD EPYC), summing to 1.9 min.", "VASP, optB86b-vdW relaxation in a fixed cell for the elastic constants, 9 runs (12 atoms, 126 k-points): from 2.1 min (4 steps) to 8.2 min (5 steps) on 16 vCPUs, summing to 46 min.", "Together these used 12 vCPU-hours."]}}